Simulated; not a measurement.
{"subject": "Diffusion of one Ta adatom on Co(0001)", "series": ["Adatoms on Co(0001), in which the adatom changes", "Ta adatoms on metals' close-packed faces, in which the substrate's metal changes"], "substrate": "The cell has Co₆₄ and one adatom, in 10.06 × 10.06 Å at 60°, and is 22.0 Å high. It was cut from the hcp crystal (a = 2.516 Å in RPBE, and r²SCAN+rVV10's c/a of 1.626), with close-packed rows along x, and its lowest 32 atoms are held. In RPBE the slab's moments of over 0.3 μB are all parallel. The clean slab was relaxed in each semilocal method, also from one random shake, which found nothing lower by over 0.02 eV. No other reconstruction was tried, whatever the real face does.", "method": {"RPBE": "Plane-wave PAW in the DFT code, with a cutoff of 420 eV (the middle of a smooth one), 3 × 3 k-points centred on Γ, Gaussian smearing of 0.15 eV extrapolated to zero, and a dipole correction. Spin is collinear, with a free moment. Each site and saddle is converged to 0.03 eV/Å on DFT's own forces, and each saddle's DFT curvature along its path is negative or nearly zero, unless a doubt says otherwise. Forces had an SCF tolerance of 1e-6 eV an atom, which is looser than the default. Each energy had the default, and the program's search for lower electronic states. In a magnetic slab that search keeps the order of the slab's moments.", "r²SCAN+rVV10": "Converged in the same way at its own lattice constant (-2.1%), with a cutoff of 510 eV. Its points began at RPBE's, and it had no search of its own for other sites or paths.", "search": "The learned potential PET-OMat-S v1.0.0, corrected to this case's 12 RPBE points, proposed the structures. From 6 unlike places it found 2 sites and traced 2 paths between sites, and 4 exchanges with one surface atom, of which DFT followed the lowest if it came within about 0.6 eV of the hops. Every energy here is DFT's, but which sites a saddle joins, and the stability of each point in other directions, rest on that corrected potential. An exchange that DFT didn't follow can still end far below the adatom's lowest site.", "left_out": "The energies have no zero-point or thermal part, and no spin–orbit coupling. The cell is neutral, and the surface has no defects but those named."}, "known_errors": ["Against 87 measured barriers on flat faces, mostly of metals, r²SCAN+rVV10's median error is 26% (0.08 eV), more often too high than too low, which misses our mark of 20%. Between cases that share an adatom or a substrate and differ by over 0.1 eV, it has the right order in 169 of 186 pairs, with a mean error of 47% of the mean difference. The measurements have errors too, and those of different laboratories sometimes differ severalfold. On the 67 that all three have, the median errors are 25% in r²SCAN+rVV10, 26% in PBEsol and 19% in RPBE.", "Against 26 measured adsorption energies of metal atoms, nearly all on metals, r²SCAN+rVV10's median error is 26% (0.53 eV; always guessing the measured median gives 15%), and it binds too strongly in 21. That misses our mark of 10%.", "A harder search from other starts, begun on another potential, was made for 24 random cases of this sort. It changed none of 31 barriers by over 0.03 eV, and 2 more had a value in only one of the searches. Rearranged structures are only met by chance, and it met one over 0.1 eV below the usual search's lowest in 1 of those cases. In one its lowest site was 1.6 eV (20%) higher.", "In 15 random cases on flat metals, two more layers with a finer k-mesh and more vacuum changed barriers by a mean of 0.01 eV (2% of their mean size) and at most 0.03 eV, and adsorption energies by a mean of 0.04 eV (1% or less of their mean size) and at most 0.14 eV. In 1 case the larger cell gave no barrier. In one more the two cells' lowest sites were unlike structures, 2.8 eV apart.", "In 11 random cases on flat metals, a wider cell changed barriers by a mean of 0.01 eV (3% of their mean size) and at most 0.07 eV, and adsorption energies by a mean of 0.04 eV (1% of their mean size) and at most 0.11 eV. In one more the two cells' lowest sites were unlike structures, 1.1 eV apart."], "meanings": "An adsorption energy is from the clean slab and the free atom, and is negative where the atom binds. A barrier for hopping is the highest saddle on the lowest route that was found from the adatom's lowest site to a copy of it, less that site's energy. A structure counts as rearranged, and not as a site, if an atom of the slab has left its place, or if the adatom lies over 2 Å below where it would touch the slab from above (by covalent radii).", "energies_eV": {"barrier for hopping, in the easiest direction": {"RPBE": 0.279, "r²SCAN+rVV10": 0.237}, "adsorption energy": {"RPBE": -6.006, "r²SCAN+rVV10": -6.568}}, "rates_per_second": {"about": "At 25, 100, 250 and 400 °C, for crossing one copy of that saddle from the site that its barrier counts from, by transition-state theory with no tunnelling or recrossing. Every method takes RPBE's prefactors, which treat the adatom alone, on a held slab, as a quantum harmonic oscillator. The prefactors haven't been checked against measurements, and an error of 0.1 eV in a barrier changes a rate 49-fold at 25 °C and 5.6-fold at 400 °C.", "hopping, in the easiest direction": {"prefactor": "2.1e12, 2.1e12, 2.1e12, 2.1e12 (from vibrations of 2.2, 2.2 and 5.1 THz at the site, and 2.5 and 4.9 THz across the saddle)", "RPBE": "4.0e7, 3.5e8, 4.2e9, 1.7e10", "r²SCAN+rVV10": "2.0e8, 1.3e9, 1.1e10, 3.5e10"}}, "routes_in_RPBE": {"barrier for hopping, in the easiest direction": "Routes of this height span the whole plane. On the corrected potential one of them has 2 moves, of 1.5 and 1.5 Å, and advances by (2.5, 0.0) Å."}, "sites_and_saddles_in_RPBE": {"lowest site": {"place": "an hcp hollow (above an atom of the second layer)", "nearest_neighbours_A": "1 Co at 2.27, 2 Co at 2.28", "height_over_the_clean_slab's_outermost_atom_A": 1.71, "most_displaced_atom_of_the_slab": "Co, by 0.08 Å", "adatom's_Bader_charge_e": 0.68, "adatom's_Hirshfeld_moment_muB_along_the_top_layer's": -0.76, "change_in_the_work_function_eV": -0.91, "atoms_around_the_adatom_A": "Ta 0.00 0.00 0.00; Co 0.00 1.53 -1.68; Co 1.33 -0.77 -1.68; Co -1.33 -0.77 -1.68; Co 2.50 1.44 -1.67; Co -2.50 1.44 -1.67; Co 0.00 -2.88 -1.67; Co 0.00 0.00 -3.68"}, "saddle of the hop": {"energy_over_the_lowest_site_eV": 0.279, "place": "0.3 Å from a bridge", "nearest_neighbours_A": "2 Co at 2.24, 1 Co at 2.44", "height_over_the_clean_slab's_outermost_atom_A": 1.73, "most_displaced_atom_of_the_slab": "Co, by 0.11 Å", "adatom's_Bader_charge_e": 0.66, "adatom's_Hirshfeld_moment_muB_along_the_top_layer's": -0.84, "change_in_the_work_function_eV": -0.91, "adatom's_rough_share_of_the_motion_along_the_path": 0.84, "atoms_around_the_adatom_A": "Ta 0.00 0.00 0.00; Co 0.98 1.01 -1.74; Co -0.38 -1.36 -1.74; Co -1.58 0.91 -1.63; Co 2.14 -1.24 -1.66; Co -0.34 3.10 -1.71; Co -2.85 -1.26 -1.71; Co 0.93 -0.54 -3.70; Co 3.44 0.92 -1.73; Co 0.93 -3.44 -1.73; Co -0.34 1.64 -3.71; Co -1.60 -0.53 -3.71; Co 2.19 3.10 -1.74; Co -1.59 -3.45 -1.74"}, "other site 1": {"energy_over_the_lowest_site_eV": 0.258, "place": "an fcc hollow (above no atom of the second layer)", "nearest_neighbours_A": "1 Co at 2.28, 2 Co at 2.29", "height_over_the_clean_slab's_outermost_atom_A": 1.75, "most_displaced_atom_of_the_slab": "Co, by 0.07 Å", "adatom's_Bader_charge_e": 0.67, "adatom's_Hirshfeld_moment_muB_along_the_top_layer's": -0.83, "change_in_the_work_function_eV": -0.93, "atoms_around_the_adatom_A": "Ta 0.00 0.00 0.00; Co 0.00 -1.51 -1.71; Co -1.31 0.76 -1.71; Co 1.31 0.76 -1.71; Co -2.50 -1.44 -1.72; Co 2.50 -1.44 -1.72; Co 0.00 2.89 -1.72; Co 1.26 -0.73 -3.73; Co -1.26 -0.73 -3.73; Co 0.00 1.46 -3.73"}}, "clean_surface": {"work_function_eV": {"RPBE": 4.75, "r²SCAN+rVV10": 5.11}, "top_layer's_d_band_centre_from_the_Fermi_level_eV": {"RPBE": {"Co": -1.36}}, "largest_Hirshfeld_moment_of_an_atom_muB": {"RPBE": 1.77, "r²SCAN+rVV10": 1.87}}, "free_atom": {"moment_muB": {"RPBE": 3.0, "r²SCAN+rVV10": 3.0}}, "run_times": ["r²SCAN+rVV10 relaxation of a bulk metal in the DFT code (2 atoms): 14 s on 8 vCPUs (AMD EPYC).", "r²SCAN+rVV10 relaxation of a clean slab (64 atoms): 1,000 s on 16 vCPUs (AMD EPYC).", "RPBE relaxation of a bulk metal in the DFT code (2 atoms): 13 s on 8 vCPUs (AMD EPYC).", "RPBE relaxation of a clean slab, 2 runs (64 atoms): 28 to 134 s each on 16 vCPUs (AMD EPYC).", "search for sites and paths on the learned potential PET-OMat-S v1.0.0 (65 atoms): 124 s on 8 vCPUs (Intel Xeon).", "RPBE single points that steer the search in the DFT code, 2 runs (65 atoms): 135 to 329 s each on 16 vCPUs (Intel Xeon, Intel Xeon 6975P-C).", "search for sites and paths on the learned potential PET-OMat-S v1.0.0, corrected to the DFT points so far, 2 runs (65 atoms): 110 to 160 s each on 8 vCPUs (AMD EPYC).", "RPBE points that settle a minimum, and its search for lower states, in the DFT code, 2 runs (65 atoms): 341 to 418 s each on 16 vCPUs (AMD EPYC 9755, Intel Xeon).", "RPBE points that settle a saddle, and its search for lower states, in the DFT code (65 atoms): 1,257 s on 16 vCPUs (Intel Xeon).", "RPBE single point of a clean slab, with the search for lower states, in the DFT code (64 atoms): 142 s on 16 vCPUs (AMD EPYC).", "RPBE states of a free atom in the DFT code (1 atoms): 17 s on 8 vCPUs (AMD EPYC).", "RPBE single points for the adatom's vibrations in the DFT code, 2 runs (65 atoms): 353 to 509 s each on 16 vCPUs (Intel Xeon, Intel Xeon 6975P-C).", "r²SCAN+rVV10 single point of a clean slab, with the search for lower states, in the DFT code (64 atoms): 250 s on 16 vCPUs (AMD EPYC).", "r²SCAN+rVV10 states of a free atom in the DFT code (1 atoms): 64 s on 8 vCPUs (AMD EPYC).", "r²SCAN+rVV10 points that settle a minimum, and its search for lower states, in the DFT code, 2 runs (65 atoms): 583 to 1,115 s each on 16 vCPUs (AMD EPYC, AMD EPYC 9755).", "r²SCAN+rVV10 points that settle a saddle, and its search for lower states, in the DFT code (65 atoms): 691 s on 16 vCPUs (Intel Xeon)."]}